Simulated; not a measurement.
{"material": "amorphous B₃₅C₂₈N₂₇H₁₀ at 2.895 g/cm³", "family": "covalent amorphous films", "design": {"base": "B", "second": "N", "second_percent": 27, "third": "H", "third_percent": 10, "fourth": "C", "fourth_percent": 28, "packing": 89}, "nominal_atomic_percent": {"B": 35.0, "C": 28.0, "H": 10.0, "N": 27.0}, "method": "One cell of this glass, which learned potentials quenched from the melt and DFT then relaxed. One cell's values scatter about the glass's. Springs hindered gas molecules from forming while it was hot, and where there is Si they also hinder any O from bonding to C or H. The density is an input. So fast a quench leaves far more dangling bonds than a real film has, and the composition may really crystallise or unmix. VASP then calculated the cells in r²SCAN+rVV10 at one k-point, without spin. A cell counts as relaxed if no force is over 0.15 eV/Å. A learned potential proposes how the ions follow a strain or a field, and directions in which it slides are pinned. That can leave one cell's modulus a fifth too high. The moduli are Voigt's averages, an upper bound. Neighbours are counted within 0.4 Å of the sum of their covalent radii but not across four-membered rings, and their means are over the atoms other than hydrogen. The mean bond length averages each kind of bond's median, and leaves out bonds to hydrogen. The formation energy is from the elements' crystals and molecules, whose runs had their own cutoff and k-meshes, with no correction. The electrons' responses are plain r²SCAN's. The spectrum is of independent electrons on a finer mesh, with the empty bands raised by HSE06's shift. The index is at 633 nm, from ε∞ in a finite field, with that spectrum's dispersion. A defect's absorption can pull a cell's index below √ε∞.", "check_against_measurements": {"summary": "Against measurements on deposited films, at their measured densities, this method's mean error, and its root-mean-square error in a change, were: Young's modulus 15% high and 31% (9 cases, and 4 with no value); index 31% high and 76% (10 cases, and 7 with no value); dielectric constant κ 4% low and 23% (13 cases, and 1 with no value). Over amorphous materials of all sorts, they were 1% high and 2% for 50 bond lengths, and 1% high and 13% for 53 coordination numbers. The index did no better than predicting no change. No formation energy or thermal conductivity was compared.", "properties": {"Young's modulus": {"bar": "missed, with an error in a change of 31%, against a bar of 22% and 143% for predicting no change", "least_change_taken_as_resolved": "37%"}, "dielectric constant κ": {"bar": "missed, with an error in a change of 23%, against a bar of 15% and 40% for predicting no change", "least_change_taken_as_resolved": "27%"}, "mean bond length": {"bar": "missed, with an error in a change of 2.7% among films, against a bar of 2% and 22% for predicting no change", "least_change_taken_as_resolved": "4%"}, "mean coordination number": {"bar": "missed, with an error in a change of 13% (15% among films), against a bar of 10% and 69% for predicting no change", "least_change_taken_as_resolved": "17%"}}, "failed": {"refractive index": "an error in a change of 76%, against a bar of 3.5% and 18% for predicting no change"}}, "atoms_in_the_cell": {"B": 39, "C": 31, "H": 11, "N": 30}, "density_g_per_cm3": 2.895, "mean_coordination": 3.71, "mean_bond_length_angstrom": 1.55, "formation_energy_ev_per_atom": -0.25, "pressure_gpa": 12.836, "failures": ["It gave no elastic constants. The learned potential, which proposes the ions' moves, kept sliding into other minima."], "structure_from_the_learned_potential": {"cubic_cell_side_angstrom": 8.891, "positions_angstrom": {"B": [[3.812, 2.855, 3.378], [7.489, 3.044, 6.693], [3.277, 7.322, 7.743], [8.753, 4.003, 3.551], [3.918, 7.898, 1.503], [1.111, 7.602, 7.81], [3.356, 5.695, 2.726], [4.931, 7.871, 6.141], [8.878, 1.085, 7.157], [8.05, 7.352, 7.815], [5.497, 6.305, 8.768], [1.268, 6.089, 4.096], [1.769, 4.556, 1.064], [0.025, 5.484, 0.379], [3.829, 5.622, 4.833], [4.317, 3.139, 5.318], [4.054, 3.731, 1.071], [2.508, 2.693, 8.416], [6.98, 5.096, 8.028], [2.295, 0.382, 0.284], [2.083, 8.226, 3.103], [3.411, 0.828, 6.898], [6.45, 5.078, 1.065], [6.125, 2.488, 1.019], [2.394, 1.386, 4.63], [4.85, 0.149, 0.03], [7.449, 0.953, 2.1], [7.208, 2.159, 4.143], [1.897, 3.841, 4.338], [4.398, 7.337, 3.671], [6.008, 3.82, 3.038], [5.562, 6.474, 6.819], [1.199, 3.874, 7.411], [2.875, 1.337, 1.958], [1.508, 5.892, 6.452], [8.394, 3.078, 0.315], [6.702, 8.47, 4.241], [4.872, 2.476, 7.869], [2.521, 7.93, 5.446]], "C": [[7.892, 7.371, 4.331], [6.768, 6.195, 2.319], [6.767, 6.608, 7.749], [3.658, 4.747, 7.317], [8.131, 6.659, 2.842], [4.699, 5.79, 3.536], [7.583, 2.398, 1.676], [1.19, 3.495, 0.04], [6.19, 7.613, 1.918], [5.213, 7.564, 0.769], [0.443, 4.219, 5.081], [0.418, 1.97, 5.84], [0.779, 8.852, 2.426], [4.373, 4.586, 5.921], [5.795, 5.043, 6.098], [3.865, 3.541, 8.3], [7.364, 8.475, 1.433], [5.866, 1.287, 5.879], [0.221, 3.342, 6.215], [8.644, 7.826, 1.925], [6.742, 5.254, 4.873], [0.135, 0.556, 3.739], [0.335, 5.631, 5.43], [0.207, 8.221, 4.619], [5.573, 8.233, 3.168], [7.91, 6.159, 5.111], [7.471, 3.214, 3.03], [6.065, 5.425, 3.476], [0.275, 5.568, 2.955], [0.797, 1.733, 4.399], [1.345, 0.911, 1.408]], "H": [[5.302, 0.37, 2.889], [2.005, 7.247, 0.747], [3.5, 5.674, 0.677], [7.202, 1.559, 8.258], [0.233, 7.379, 1.087], [7.344, 8.542, 0.359], [1.28, 2.541, 2.54], [0.664, 1.632, 1.041], [7.23, 4.285, 4.83], [0.163, 8.481, 5.657], [3.84, 0.452, 3.597]], "N": [[4.2, 8.538, 7.439], [0.794, 5.379, 1.623], [0.993, 2.938, 3.434], [6.545, 4.17, 7.045], [3.694, 0.356, 1.056], [5.062, 3.054, 3.937], [2.967, 2.797, 4.671], [2.5, 5.24, 3.991], [2.878, 0.659, 3.346], [3.423, 2.71, 2.018], [3.196, 4.975, 1.364], [3.131, 7.27, 2.548], [1.504, 7.589, 4.339], [2.685, 0.478, 5.706], [7.76, 4.577, 0.263], [7.492, 0.793, 3.597], [0.242, 6.457, 8.241], [2.208, 7.799, 8.811], [2.222, 4.772, 6.951], [7.991, 2.114, 7.906], [6.895, 2.154, 5.57], [8.854, 8.578, 7.535], [4.193, 6.08, 7.825], [2.115, 7.187, 6.704], [3.856, 7.288, 5.098], [5.56, 3.811, 1.471], [2.478, 1.343, 8.019], [5.883, 0.04, 5.514], [5.528, 1.634, 8.871], [4.73, 1.926, 6.471]]}}, "structure_relaxed_by_dft": {"cubic_cell_side_angstrom": 8.891, "positions_angstrom": {"B": [[3.76, 2.852, 3.396], [7.539, 3.017, 6.689], [3.202, 7.328, 7.752], [8.775, 4.021, 3.559], [3.88, 7.953, 1.492], [1.06, 7.561, 7.782], [3.349, 5.732, 2.717], [4.963, 7.88, 6.123], [8.879, 1.05, 7.177], [8.002, 7.308, 7.902], [5.295, 6.617, 8.564], [1.296, 6.114, 4.102], [1.791, 4.573, 1.08], [0.067, 5.452, 0.383], [3.851, 5.599, 4.851], [4.332, 3.139, 5.363], [4.03, 3.742, 1.068], [2.48, 2.705, 8.411], [7.045, 5.038, 8.058], [2.235, 0.389, 0.268], [2.077, 8.249, 3.102], [3.338, 0.789, 6.915], [6.747, 4.847, 1.447], [6.128, 2.455, 0.964], [2.374, 1.398, 4.649], [4.81, 0.168, 0.007], [7.464, 0.925, 2.088], [7.297, 2.148, 4.147], [1.891, 3.862, 4.353], [4.364, 7.393, 3.639], [5.955, 3.5, 2.975], [5.802, 6.535, 6.684], [1.217, 3.856, 7.409], [2.821, 1.369, 1.948], [1.533, 5.884, 6.413], [8.424, 3.018, 0.307], [6.709, 8.492, 4.233], [4.829, 2.459, 7.855], [2.542, 7.92, 5.437]], "C": [[7.916, 7.402, 4.34], [6.798, 6.199, 2.372], [6.693, 6.529, 7.931], [3.661, 4.757, 7.336], [8.165, 6.695, 2.863], [4.724, 5.655, 3.556], [7.584, 2.357, 1.645], [1.172, 3.524, 0.052], [6.199, 7.604, 1.877], [5.168, 7.606, 0.785], [0.429, 4.211, 5.097], [0.403, 1.944, 5.823], [0.776, 8.853, 2.413], [4.414, 4.602, 5.962], [5.855, 5.077, 6.106], [3.841, 3.533, 8.318], [7.366, 8.462, 1.406], [5.884, 1.311, 5.869], [0.263, 3.312, 6.221], [8.646, 7.827, 1.918], [6.758, 5.314, 4.854], [0.142, 0.554, 3.719], [0.332, 5.631, 5.437], [0.227, 8.245, 4.62], [5.585, 8.224, 3.146], [7.946, 6.185, 5.117], [7.472, 3.223, 2.99], [6.061, 5.71, 3.578], [0.29, 5.583, 2.966], [0.774, 1.739, 4.393], [1.323, 0.933, 1.401]], "H": [[5.293, 0.351, 2.831], [1.941, 7.247, 0.739], [3.463, 5.668, 0.619], [7.18, 1.557, 8.245], [0.224, 7.36, 1.082], [7.356, 8.551, 0.332], [1.258, 2.535, 2.526], [0.621, 1.635, 1.026], [7.182, 4.332, 4.698], [0.185, 8.505, 5.66], [3.826, 0.509, 3.606]], "N": [[4.178, 8.539, 7.439], [0.839, 5.439, 1.614], [0.993, 2.954, 3.423], [6.666, 4.202, 7.033], [3.632, 0.387, 1.01], [5.043, 3.006, 3.933], [2.964, 2.817, 4.704], [2.525, 5.26, 3.998], [2.858, 0.691, 3.345], [3.412, 2.731, 2.037], [3.214, 4.997, 1.377], [3.16, 7.296, 2.563], [1.524, 7.603, 4.34], [2.693, 0.469, 5.694], [7.753, 4.542, 0.364], [7.509, 0.796, 3.583], [0.205, 6.387, 8.199], [2.126, 7.808, 8.802], [2.226, 4.765, 6.94], [7.998, 2.095, 7.914], [6.948, 2.158, 5.551], [8.779, 8.524, 7.509], [4.056, 6.077, 7.956], [2.107, 7.178, 6.681], [3.9, 7.271, 5.064], [5.583, 3.801, 1.47], [2.399, 1.357, 7.984], [5.884, 0.069, 5.496], [5.526, 1.618, 8.841], [4.775, 1.986, 6.459]]}}, "run_times": ["melt and quenches on learned NEPs in LAMMPS, and an anneal on PET-MAD-S 1.6, 6 runs (108 to 111 atoms): 6,543 to 6,775 s each on 4 vCPUs (AMD EPYC).", "r²SCAN+rVV10 relaxation in VASP, 5 runs (108 to 111 atoms): 376 to 1,231 s each on 16 vCPUs (AMD EPYC, Intel Xeon).", "r²SCAN response to a field in VASP, 3 runs (109 to 111 atoms): 729 to 1,214 s each on 16 vCPUs (AMD EPYC).", "r²SCAN+rVV10 force constants in VASP, 2 runs (109 to 111 atoms): 737 to 2,155 s each on 16 vCPUs (AMD EPYC).", "r²SCAN+rVV10 elastic constants in VASP, 4 runs (108 to 111 atoms): 806 to 1,232 s each on 16 vCPUs (AMD EPYC).", "HSE06 levels in VASP, 3 runs (109 to 111 atoms): 43 to 93 s each on 16 vCPUs (AMD EPYC, Intel Xeon).", "r²SCAN optical spectrum in VASP, 3 runs (109 to 111 atoms): 192 to 445 s each on 16 vCPUs (AMD EPYC, Intel Xeon).", "r²SCAN+rVV10 force constants in VASP, with no result: 550 s on 16 vCPUs (AMD EPYC).", "r²SCAN+rVV10 elastic constants in VASP, with no result: 404 s on 16 vCPUs (AMD EPYC)."]}